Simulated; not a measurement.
{"formula": "Cs3HF2", "space_group": "I4/mmm", "property": "effective masses", "method": {"name": "r²SCAN+rVV10 without spin–orbit coupling or phonons, as the bare bands' conductivity masses, averaged over each edge's carriers at 300 K", "program": "The DFT code and BoltzTraP2 26.3.1", "known_error": "In our tests against HSE06 with spin–orbit coupling, r²SCAN's mean masses were 8% off for the electrons of 12 semiconductors and 13% off for the holes of nine, which were mostly too light."}, "notes": ["A carrier's mass is the harmonic mean over directions.", "The distance to the next band is the least at one k-point, among the states within 0.1 eV of the edge.", "Values are capped at 50 mₑ. A heavier mass is only rough, and the interpolation's noise can make it far too light.", "Coordinates of k are in the reciprocal axes of the conventional cell.", "The remaining notes are on the crystal's structure and ground state.", "The gap in r²SCAN+rVV10 is typically 20 to 30% too narrow, by our tests."], "caution": "Some of these results are doubtful; see the notes after them.", "structure": {"cell": {"a": 4.259, "c": 18.085}, "sites": [["Cs", "2a", 0, 0, 0], ["Cs", "4e", 0, 0, 0.3305], ["H", "2b", 0, 0, 0.5], ["F", "4e", 0, 0, 0.1666]], "relaxed_in": "r²SCAN+rVV10", "starting_structure": "a calculated one, made by putting other elements into a structure from the Materials Project or the Crystallography Open Database and relaxing it with the learned potential PET-OMat"}, "values": {"electron_mass_mₑ": 0.66, "electron_masses_by_direction_mₑ": {"in the ab plane": 0.58, "along c": 0.9}, "electron_density_of_states_mass_mₑ": 1.3, "effective_density_of_conduction_states_at_300_K_per_cm3": 3.8e+19, "conduction_bottom_at": "zone-boundary point k = (0, 0, 1)", "distance_to_the_next_conduction_band_eV": 0.39, "hole_mass_mₑ": 0.95, "hole_masses_by_direction_mₑ": {"in the ab plane": 0.63, "along c": "over 50"}, "hole_density_of_states_mass_mₑ": 3.2, "effective_density_of_valence_states_at_300_K_per_cm3": 1.4e+20, "valence_top_at": "zone-boundary point k = (0.5, 0, 0.5)", "distance_to_the_next_valence_band_eV": "over 3"}, "ground_state": {"method": "r²SCAN+rVV10", "program": "dft", "energy_above_hull_meV_per_atom": 9, "magnetic_order": "none"}, "notes_on_the_results": {"notes": ["Holes, whose edge lies at the zone-boundary point k = (0.5, 0, 0.5): 0.63 mₑ in the ab plane and 1500 along c, with a harmonic mean of 0.95. Their density-of-states mass, with all bands and valleys, is 3.18 mₑ. At the edge's own wavevector, the next band lies 3.31 eV lower. Among the states within 0.1 eV of the edge, that vertical distance falls to about 3.18 eV.", "HSE06 puts the conduction bottom at zone-boundary point k = (0.5, 0, 0.5), so the electrons' masses may differ from these."]}, "run_times": {"this_property": ["r²SCAN+rVV10 single point with band energies, 2 runs (6 atoms, 64 k-points): 9 s (bands at 48 k-points) and 12 s (bands at 73 k-points) on 4 vCPUs (Intel Xeon).", "r²SCAN+rVV10 single point with band energies, 4 runs (6 atoms, 64 k-points): from 7 s (bands at 204 k-points) to 10 s (bands at 320 k-points) on 16 vCPUs (AMD EPYC), summing to 35 s.", "BoltzTraP2, band interpolation and Boltzmann transport (6 atoms, 3 bands, 537 irreducible k-points): 20 s on 4 vCPUs (Intel Xeon).", "Together these used 12 vCPU-minutes."]}}